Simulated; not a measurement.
{"formula": "Zr2TiSe4", "space_group": "C2/m", "property": "magnetic moments under pressure", "method": {"name": "r²SCAN, from cells of slightly less and more volume with the shape and atoms relaxed, at 0 K", "program": "dft", "known_error": "In our tests of r²SCAN on three strongly magnetic metals, the net moment's fall with pressure was within 12% of the measured one in two of them, but three times too small in YFe₂, and in 29 crystals whose d ln m/d ln V was 1 or more, another meta-GGA found no magnetic order in half, and typically differed by a factor of two in the rest."}, "notes": ["The remaining notes are on the crystal's structure and ground state.", "Without a U, r²SCAN can turn an insulating sulfide or selenide with moments into a metal, as r²SCAN did GaV₄S₈ in our tests, though most such metals had no gap in HSE06 either.", "r²SCAN can give a metal moments that are too large, or that the real one lacks, and can choose the wrong order."], "caution": "The crystal's structure or ground state is in some doubt; see the notes after the results.", "values": {"log_moment_slope_with_log_volume": 1.69, "hydrostatic_bulk_modulus_GPa": 72.2}, "structure": {"cell": {"a": 14.251, "b": 3.711, "c": 6.543, "beta": 116.89}, "sites": [["Zr", "4i", 0.2537, 0, 0.2749], ["Ti", "2a", 0, 0, 0], ["Se", "4i", 0.1141, 0, 0.4454], ["Se", "4i", 0.3762, 0, 0.0401]], "relaxed_in": "r²SCAN", "starting_structure": "a calculated one from the Alexandria database"}, "ground_state": {"method": "r²SCAN", "program": "dft", "energy_above_hull_meV_per_atom": 21, "magnetic_order": "antiferromagnetic", "kind_of_order_is_decided_in_this_method": false}, "notes_on_the_results": {"notes": ["With 2% less and more volume (steps of 0.02 in ln V), and the shape and atoms relaxed, in the same magnetic order, the pressure changes by +1.51 and −1.38 GPa, which is a bulk modulus of 72.2 GPa. Each 1% of volume changes a by 0.31%, b by 0.34% and c by 0.39%, and the angles too.", "The integral of the spin density's size, which is 0.20 μB per atom, changes by −3.24% when squeezed and by +3.53% when stretched, so d ln m/d ln V is 1.69.", "The remaining notes are on the crystal's structure and ground state.", "The magnetic order is undecided, since the lowest states are too close to rank with confidence."]}, "run_times": {"this_property": ["r²SCAN relaxation in a fixed cell, 9 runs (14 atoms, 336 k-points, spin-polarised): from 66 s (2 steps) to 4.7 min (4 steps) on 16 vCPUs, summing to 22 min."]}}